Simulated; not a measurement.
{"fragment": "Al(N(CH3)2)F2", "formula": "AlC2H6NF2", "face": "RhAl(110)", "about": "Part of a network of reactions for the thermal atomic layer deposition of RhAl on itself. The slab was cut from the crystal at rev-vdW-DF2's lattice (a = 2.990 Å), and is 6.4 Å thick, with its lowest 50% of atoms held and Al and Rh outermost. In rev-vdW-DF2 it had the lowest surface energy of 8 endings of 5 low-index faces that aren't polar, each in its smallest cell, at chemical potentials midway between those of the film's equilibria with its two neighbouring solids. In rev-vdW-DF2's tests of this slab with Cl, CO and an adatom, a finer k-mesh than the energies' moved an energy of adsorption by up to 0.04 eV (2.3%), a wider cell (where the site was the same) by 0.009 eV (0.5%), and more held layers by 0.06 eV (3.7%), where the percentages are of those energies' mean size.", "method": "Plane-wave PAW DFT. rev-vdW-DF2 made the structures and vibrations, from starts that learned potentials proposed, and r²SCAN+rVV10, optB88-vdW and RPBE are single points on those structures. optB88-vdW is close kin to rev-vdW-DF2, so their agreement shows little, and RPBE has no dispersion, so it binds large fragments too weakly. A star marks what is adsorbed. Each fragment is alone in its cell on a clean face, where a film that grows is crowded and rough. Energies are electronic, with no zero-point energy unless they say so. The slab is Al32Rh32, with its lowest 32 atoms held, in a cell of 1.01 nm² by 25 Å, with a dipole correction. Its k-mesh is 2×2 shifted for structures and 3×3 for energies, which are extrapolated from a Gaussian smearing of 0.2 eV. Each energy had a search for lower electronic states. rev-vdW-DF2's also tested for a magnet, and the other methods have spin only where it found one. Free molecules and solids were relaxed in rev-vdW-DF2 too, in cells and meshes of their own, and each method has one cutoff for them and the slab. Atoms count as bonded within 1.22 times the sum of their covalent radii plus 0.1 Å, and hollows of different stacking aren't told apart. Wavenumbers are with the slab held still, so by the reduced mass the stretch of a bond to one of its atoms is too low, by up to about half where that atom is much the lighter.", "search": "The learned potential PET-MAD relaxed 112 starts, which were made by docking it at random sites. It then tried 96 changes to the lowest. Another learned potential relaxed 144 more starts. DFT relaxed 5 of the proposed structures.", "known_errors": ["Against 9 binding energies of H, O and small molecules on Ru, Rh and Ir, derived from measurements, the mean absolute error was 0.33 eV (29% of the mean size) in rev-vdW-DF2, 0.49 (43%) in r²SCAN+rVV10, 0.33 (29%) in optB88-vdW and 0.29 (25%) in RPBE. In rev-vdW-DF2, all of them were too strong. RPBE's error is mostly that of NH₃ and two alkanes, which it binds too weakly or not at all. In rev-vdW-DF2, 7 differences between them of over 0.2 eV (0.61 on average) were 25% off, and 100% had the right sign. So rev-vdW-DF2 missed our pass mark (0.2 eV and 25%, with differences under 50% off and 85% right in sign). Trends between faces are barely tested. No measured case had a halogen, a precursor or a large ligand, or was on Mo or a compound.", "In all 26 whole reactions that were checked against tabulated enthalpies (of metal halides, carbonyls and RuO₄), all four methods put the way from the gaseous precursor to the film too far uphill, by a mean 1.6 to 1.9 eV a molecule (47% to 57% of the mean size). Their spread doesn't show this error, and how it's shared among the steps is unknown.", "A random 75 early fragments were searched again, about three times as hard and from another seed. In rev-vdW-DF2 that found a state over 0.1 eV lower (3% of a mean formation energy) in 6 of them, by at most 0.8 eV. The larger ones among them had had about 50 to 65 starts on PET-MAD, where later ones have 112."], "adsorption_energy_eV": {"reaction": "Al(N(CH3)2)F2(g) → Al(N(CH3)2)F2*", "rev-vdW-DF2": -2.42, "r²SCAN+rVV10": -2.71, "optB88-vdW": -2.51, "RPBE": -1.25, "range": "1.46 eV, 66% of their mean size (0.29 eV without RPBE)", "signs": "agree"}, "formation_energy_eV": {"reaction": "Al(solid) + 2 CH4(g) + NH3(g) + 2 HF(g) → Al(N(CH3)2)F2* + 3.5 H2(g)", "rev-vdW-DF2": -3.41, "r²SCAN+rVV10": -3.49, "optB88-vdW": -3.85, "RPBE": -1.65, "range": "2.20 eV, 71% of their mean size (0.44 eV without RPBE)", "signs": "agree"}, "desorption": {"about": "Whole, by detailed balance with an ideal gas, assuming that every collision sticks with no barrier, on 15 sites a nm². It may react sooner. The adsorbate's atoms vibrate harmonically on a rigid slab, with imaginary modes and those under 50 cm⁻¹ raised to that, which understates the entropy of what is loosely bound.", "°C": [200, 300, 400], "rev-vdW-DF2_zero_point_change_on_adsorbing_eV": 0.02, "free_energy_of_adsorption_at_10_Pa_eV": {"rev-vdW-DF2": [-0.99, -0.7, -0.42], "r²SCAN+rVV10": [-1.28, -0.99, -0.7], "optB88-vdW": [-1.09, -0.8, -0.51], "RPBE": [0.18, 0.46, 0.75]}, "log10_rate_constant_per_s": {"rev-vdW-DF2": [-6.6, -2.3, 0.7], "r²SCAN+rVV10": [-9.7, -4.9, -1.5], "optB88-vdW": [-7.7, -3.2, 0.0], "RPBE": [5.8, 7.9, 9.4], "range": [15.5, 12.8, 10.9], "range_without_RPBE": [3.1, 2.6, 2.2]}}, "in_rev-vdW-DF2": {"bonded": "Al to 2 Al and 1 Rh; N to 1 Al; F to 1 Al", "bonds_to_the_slab_Å": {"Al1–Rh(s)": [2.45], "Al1–Al(s)": [2.85, 2.85], "N6–Al(s)": [2.03], "F12–Al(s)": [1.92]}, "own_bonds_Å": {"Al1–N6": 1.95, "C2–N6": 1.48, "N6–C7": 1.48, "Al1–F11": 1.67, "Al1–F12": 1.82}, "bader_charge_e": -0.32, "bader_charges_e": {"Al1": 2.34, "C2": 0.29, "N6": -1.48, "C7": 0.28, "F11": -0.88, "F12": -0.95}, "work_function_eV": {"clean": 5.05, "with_it": 5.07}, "d_band_centre_of_the_bonded_atoms_when_clean_eV": -1.61, "largest_move_of_a_slab_atom_Å": 0.31, "wavenumbers_cm-1": "66 79 88 126 148 175 188 204 226 255 279 287 322 361 456 487 512 796 882 1020 1076 1092 1138 1205 1381 1408 1409 1429 1436 1452 2870 2900 2937 2962 2966 2983", "poses_and_their_eV_above_it_on_the_structures_mesh": [["Al to 2 Al and 1 Rh; N to 1 Al; F to 1 Al", 0.0], ["Al to 2 Al and 1 Rh; N to 1 Al; F to 1 Al", 0.12], ["Al to 1 Al and 2 Rh; N to 1 Rh; F to 1 Al", 0.23]], "structure_Å": "Al1 0.00 0.00 2.17; C2 2.75 -0.49 3.05; H3 2.45 -0.58 4.11; H4 2.68 -1.49 2.58; H5 3.81 -0.16 3.00; N6 1.89 0.48 2.33; C7 2.04 1.81 2.96; H8 1.73 1.77 4.02; H9 3.09 2.15 2.91; H10 1.42 2.55 2.44; F11 -0.83 0.37 3.57; F12 0.24 -1.80 2.07; Al(s) 2.11 0.49 0.31; Al(s) 0.36 -2.00 0.16; Rh(s) -0.52 0.49 -0.18"}, "run_times": ["a search for a fragment's poses with the learned potential PET-MAD (76 atoms): 468 s on 16 vCPUs (Intel Xeon).", "relaxations with a learned potential, and not DFT (76 atoms): 23 s on one shared H100.", "rev-vdW-DF2 relaxation of a slab, 6 runs (64 to 76 atoms): 21 to 181 s each on 16 vCPUs (AMD EPYC, Intel Xeon).", "rev-vdW-DF2 single point on a slab, with a search for lower electronic states, 3 runs (64 to 76 atoms): 12 to 154 s each on 16 vCPUs (AMD EPYC).", "r²SCAN+rVV10 single point on a slab, with a search for lower electronic states, 2 runs (64 to 76 atoms): 72 to 90 s each on 16 vCPUs (AMD EPYC).", "optB88-vdW single point on a slab, with a search for lower electronic states, 2 runs (64 to 76 atoms): 21 to 46 s each on 16 vCPUs (AMD EPYC).", "RPBE single point on a slab, with a search for lower electronic states, 2 runs (64 to 76 atoms): 18 to 24 s each on 16 vCPUs (AMD EPYC).", "rev-vdW-DF2 force constants of an adsorbate by finite differences in the DFT code, 2 runs (76 atoms): 957 to 1,195 s each on 16 vCPUs (Intel Xeon)."]}